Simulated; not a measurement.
{"formula": "Ag2MgGeS4", "space_group": "I-4", "property": "dielectric response", "method": {"name": "r²SCAN perturbation theory, at 0 K", "program": "dft", "known_error": "In our tests against measurements, in r²SCAN, electronic permittivities over 5, in transition metals' compounds, were typically 16% too high (12 crystals), and static ones under 20 in those compounds were 13% off (10, mostly measured at room temperature)."}, "notes": ["The indices and the reflectance, at normal incidence, hold well below the gap and above the vibrations, and the polarisability is by Clausius and Mossotti's relation. A single permittivity is a mean over directions, and the single index and the reflectance follow from the mean electronic permittivity. The principal indices are listed lowest first, and the birefringence is their spread.", "Tensors have x along a and y in the plane of a and b, and a Born tensor is that of the atom at its site's listed position, with a row for each direction of the field. An element's sites are numbered in the structure's order.", "The listed frequencies are harmonic, at Γ and transverse, with each degenerate set given once. Stability away from Γ wasn't calculated.", "The static permittivity is for a cell that keeps its shape, so it leaves out any part from a piezoelectric strain.", "The remaining notes are on the crystal's structure and ground state.", "r²SCAN puts Cu's and Ag's filled d levels too high, so such a compound's gap is typically 0.6 to 1.1 eV too narrow, and can close."], "values": {"static_permittivity": 8.17, "electronic_permittivity": 5.72, "ionic_permittivity": 2.45, "refractive_index": 2.39, "principal_refractive_indices": [2.353, 2.41, 2.41], "birefringence": 0.057, "reflectance_below_the_gap": 0.168, "electronic_polarisability_Å3_per_formula_unit": 26.1, "static_permittivity_tensor": [[8.29, 0, 0], [0, 8.29, 0], [0, 0, 7.91]], "electronic_permittivity_tensor": [[5.81, 0, 0], [0, 5.81, 0], [0, 0, 5.54]], "born_charges_e": [{"site": "Ag1", "mean": 1.0, "tensor": [[0.95, -0.11, 0], [0.11, 0.95, 0], [0, 0, 1.1]]}, {"site": "Ag2", "mean": 1.07, "tensor": [[1.25, 0.09, 0], [-0.09, 1.25, 0], [0, 0, 0.71]]}, {"site": "Mg", "mean": 2.05, "tensor": [[1.95, -0.31, 0], [0.31, 1.95, 0], [0, 0, 2.24]]}, {"site": "Ge", "mean": 2.96, "tensor": [[3.01, -0.35, 0], [0.35, 3.01, 0], [0, 0, 2.86]]}, {"site": "S", "mean": -1.77, "tensor": [[-1.65, 0.49, 0.29], [0.15, -1.93, -0.65], [0.11, -0.64, -1.73]]}], "infrared_active_frequencies_cm-1": [31, 55, 72, 100, 169, 213, 218, 220, 335, 341, 374, 375], "permittivity_that_each_adds": [0.07, 0.0, 0.04, 0.26, 0.13, 0.02, 0.36, 0.21, 0.59, 0.05, 0.33, 0.4], "other_optical_frequencies_cm-1": [241, 257, 359], "highest_polar_longitudinal_frequency_cm-1": 411}, "structure": {"cell": {"a": 5.756, "c": 10.804}, "sites": [["Ag", "2a", 0, 0, 0], ["Ag", "2c", 0, 0.5, 0.25], ["Mg", "2b", 0, 0, 0.5], ["Ge", "2d", 0, 0.5, 0.75], ["S", "8g", 0.217, 0.269, 0.6314]], "relaxed_in": "r²SCAN", "starting_structure": "a calculated one, made by putting other elements into a structure from the Materials Project or the Crystallography Open Database and relaxing it with the learned potential PET-OMat"}, "ground_state": {"method": "r²SCAN", "program": "dft", "energy_above_hull_meV_per_atom": 3, "magnetic_order": "none"}, "notes_on_the_results": {"notes": ["Of the 2.45 that the ions add to the mean permittivity, 0.59 comes from the vibration at 335 cm⁻¹ (kinetic energy 51% Mg and 39% S), 0.40 from that at 375 cm⁻¹ (72% S and 23% Ge) and 0.36 from that at 218 cm⁻¹ (75% S and 18% Mg). The lowest vibration that adds 0.1 or more is at 100 cm⁻¹ (45% Ag, 22% S, 22% Ge and 11% Mg), and adds 0.26. The polar vibrations' mean frequency, weighted by what each adds and taken over inverse squares, is 198 cm⁻¹. That leaves out those under 72 cm⁻¹, which together add only 0.07.", "The lowest optical vibration's kinetic energy is 82% Ag and 15% S, and the highest one's 72% S and 23% Ge."]}, "run_times": {"this_property": ["r²SCAN DFPT Γ-point phonons, permittivity and Born charges with their ground state (8 atoms, 75 k-points, 144-point k-mesh for the field's response in a reduced basis): 5.6 min on 16 vCPUs (AMD EPYC)."]}}